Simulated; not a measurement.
{"formula": "SnB2O3F2", "space_group": "P31m", "property": "point defect", "of": {"defect": "B vacancy"}, "method": {"name": "r²SCAN+rVV10 supercell at one k-point, searched from several starting structures in PBEsol, corrected for its size, and set against HSE06's band edges", "program": "VASP 6.6.1, with our DFT code for the band edges and the permittivity, and pydefect 0.10.1 for the correction"}, "notes": ["Charges from +3 to −3 were calculated, in a supercell of 96 atoms whose images lie 10.1 Å apart. There, at one mean-value k-point, away from Γ, VASP relaxed 48 defect structures with PBEsol, and then, with r²SCAN+rVV10, the best at each charge that the defect held. A relaxation stops, often at its first step in the second functional, once it is predicted to gain under 4 meV more in the first or 8 meV in the second, and that gain is counted. One that runs out of steps may have up to 50 meV left. The size correction (after Kumagai and Oba) uses a static permittivity of 8.9 to 12.7 by axis.", "At a charge of −1 or above, the vacancy's holes can bond the anions around it in many ways. So further starting structures brought those anions together, or moved one towards the empty site. The most promising new structures, if any, were also relaxed in r²SCAN+rVV10, and count where it finds them clearly lower. A still lower one isn't ruled out.", "Only the nearest neighbours are listed, so longer bonds may be left out.", "The remaining notes are on the crystal's structure and ground state.", "The gap in r²SCAN+rVV10 is typically 20 to 30% too narrow, by our tests."], "caution": "Some of these results are doubtful; see the notes after them.", "structure": {"cell": {"a": 4.497, "c": 4.67}, "sites": [["Sn", "1a", 0, 0, 0], ["B", "2b", "1/3", "2/3", 0.4104], ["O", "3c", 0.3924, 0, 0.3059], ["F", "2b", "1/3", "2/3", 0.7148]], "relaxed_in": "r²SCAN+rVV10", "starting_structure": "a calculated one from the Open Quantum Materials Database"}, "values": {"stable_charges": null, "transition_levels": null, "formation_energy_with_fermi_level_at_valence_band_top_eV": null, "formation_energy_with_fermi_level_in_mid_gap_eV": null}, "ground_state": {"method": "r²SCAN+rVV10", "program": "our DFT code", "energy_above_hull_meV_per_atom": 0, "magnetic_order": "none"}, "notes_on_the_results": {"notes": ["The band edges are HSE06's, by our DFT code, 5.8 eV apart. Aligned by the mean electrostatic potential, HSE06's valence-band top lies 0.50 eV below r²SCAN+rVV10's, and its conduction-band bottom 0.32 eV above r²SCAN+rVV10's, whose gap is 4.99 eV with the supercell's settings. These values leave out spin–orbit coupling, which narrows the ground state's gap by 0.05 eV. Unless it is said below, a deep level stays put while those edges move, so its depth changes by that edge's shift.", "The defect's levels aren't settled, since the perfect crystal itself may gain by the distortion that the defect sets off.", "What follows is what came out all the same, and none of it is settled. As the Fermi level rises through the gap, the defect's charge goes from +2 to +1, then −1, then −2, then −3. (+2/+1) lies 0.36 eV above the valence-band top and 5.45 eV below the conduction-band bottom. (+1/−1) lies 1.44 eV above the valence-band top and 4.37 eV below the conduction-band bottom. It takes more than one electron at once (negative U), and there the charge 0 lies 0.21 eV higher. (−1/−2) lies 1.89 eV above the valence-band top and 3.91 eV below the conduction-band bottom. (−2/−3) lies 2.02 eV above the valence-band top and 3.78 eV below the conduction-band bottom.", "At a charge of −3, its nearest F (at first 1.42 Å away) moves about 0.65 Å outwards, and its 3 nearest O (at first 1.47 Å away) move about 0.2 Å outwards. At a charge of −2, with one unpaired electron and 50% of the atoms' spin on one Sn, its nearest F (at first 1.42 Å away) moves about 0.65 Å outwards, and its 3 nearest O (at first 1.47 Å away) move about 0.2 Å outwards. At a charge of −1, one Sn atom nearby moves 2.7 Å towards the site, and then has 3 O at 1.91 to 2.17 Å and 1 F at 2.00 Å. At a charge of +1, one F atom nearby moves 2.5 Å, and then has 1 Sn at 1.88 Å, while one other F atom moves 2.0 Å. At a charge of +2, with one unpaired electron and 52% of the atoms' spin on one Sn, one F atom nearby moves 2.5 Å, and then has 1 Sn at 1.89 Å, while one other F atom moves 2.0 Å.", "Formation energy, not settled: 1.40 eV with the Fermi level in mid-gap (2.97 eV at the valence-band top and −7.30 eV at the conduction-band bottom), under the conditions of growth that favour the defect most, with a chemical potential, counted from the element at 0 K, of −3.32 eV for B, in equilibrium with solid SnO₂ from the Materials Project, solid Sn₂OF₅ from the Materials Project and solid BOF from our own calculations. Under the conditions that favour it least, it costs 2.50 eV more. Where the energy is below zero, the defect would form until it had moved the Fermi level.", "At a charge of −2 the defect can capture an electron from the conduction-band bottom, which frees 3.78 eV. Its luminescence isn't settled, since its levels aren't, so these numbers are only for information. The atoms then move, by 6.8 amu^½ Å in mass-weighted distance, and give 1.08 eV to phonons, so the emission peaks at 2.70 eV. Of that relaxation, 0.32 eV is the correction for the cell's size, mostly for the ions' polarisation beyond it. The motion and its forces are only those within the cell. By the forces that set off that motion, the phonons' mean energy is 79 meV, and so the Huang–Rhys factor is 14. That makes the band 0.69 eV wide at half its height in the cold, and 0.72 eV at 300 K. The two states' parabolas cross 1.7 eV up, which is the classical barrier to capture without light. Any error in HSE06's gap passes into these energies."], "on_the_method": {"known_error": "This sort of defect wasn't checked systematically, but donors' levels deeper than 0.1 eV were 0.4 eV from measured ones on average, and anion vacancies' 0.6 eV; formation energies were 0.5 eV off for Schottky and Frenkel pairs, nearly all in halides, and a like calculation of neutral oxygen vacancies was 0.8 eV off."}}, "run_times": {"this_property": ["Our DFT code, r²SCAN single point (8 atoms, 5×5×5 k-mesh): 3 s on 4 vCPUs (Intel Xeon 6975P-C).", "Our DFT code, r²SCAN single point (8 atoms, 648 k-points): 11 s on 4 vCPUs (Intel Xeon).", "Our DFT code, r²SCAN single point with band energies, 3 runs (8 atoms): from 6 s (5×5×5 k-mesh, bands at 24 k-points) to 11 s (5×5×5 k-mesh, bands at 108 k-points) on 4 vCPUs (Intel Xeon), summing to 24 s.", "Our DFT code, HSE06 single point with band energies (8 atoms, 81 k-points, bands at 3 k-points): 16 s on 16 vCPUs (Intel Xeon).", "Our DFT code, r²SCAN DFPT Γ-point phonons, permittivity and Born charges with their ground state (8 atoms, 5×5×5 k-mesh, further k-points of its own for the field's response): 33 s on 4 vCPUs (Intel Xeon).", "pydefect, finite-size charge corrections, 57 runs: 1 to 3 s each on 4 vCPUs, summing to 1.9 min.", "Its runs, timed or not, include those on the perfect crystal, and any on an element, but not those behind its hull of competing phases."]}}